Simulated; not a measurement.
{"formula": "Co8Pt3", "space_group": "C2/m", "property": "electric field gradients and quadrupole couplings", "method": {"name": "r²SCAN", "program": "dft", "known_error": "These runs use the DFT code's usual PAW data, as the ground state did."}, "notes": ["The gradients are for atoms at rest. Vzz is the tensor's principal value of largest size. A coupling is the size of eQVzz/h, for the isotope's tabulated quadrupole moment Q (Stone, IAEA, INDC(NDS)-0833, 2021). A site's number counts its element's sites in the structure's order.", "Spin–orbit coupling is left out, which can move the gradients at and beside Pt. In our tests it moved some heavy elements' by next to nothing, and Bi's in Bi₂Se₃ by over half.", "The gradients are those of the magnetic state, whose order, uneven filling of the orbitals or slight distortion can give a site a gradient or an asymmetry that the structure's symmetry forbids. Where it makes a site's atoms differ, the largest is given. An NQR line leaves out the hyperfine field of that order, which would split it.", "The remaining notes are on the crystal's structure and ground state.", "r²SCAN puts the magnetic metals Cr, Fe and Co too low in energy beside many of their compounds, so one that has been made can seem unstable, most of all where that element is among its competing phases.", "r²SCAN can give a metal moments that are too large, or that the real one lacks, and can choose the wrong order."], "caution": "Some of these results are doubtful; see the notes after them.", "values": {"sites": {"Co1": {"Vzz_1e21_V_per_m2": 2.85, "asymmetry": 0.34, "isotope": "59Co", "quadrupole_coupling_size_MHz": 28.9, "highest_NQR_line_MHz": 6.13}, "Co2": {"Vzz_1e21_V_per_m2": -1.33, "asymmetry": 0.77, "isotope": "59Co", "quadrupole_coupling_size_MHz": 13.5, "highest_NQR_line_MHz": 2.7}, "Co3": {"Vzz_1e21_V_per_m2": 1.77, "asymmetry": 0.98, "isotope": "59Co", "quadrupole_coupling_size_MHz": 18.0, "highest_NQR_line_MHz": 3.46}, "Co4": {"Vzz_1e21_V_per_m2": 4.49, "asymmetry": 0.06, "isotope": "59Co", "quadrupole_coupling_size_MHz": 45.6, "highest_NQR_line_MHz": 9.77}, "Pt1": {"Vzz_1e21_V_per_m2": -0.92, "asymmetry": 0.56, "Vzz_axis": "along b"}, "Pt2": {"Vzz_1e21_V_per_m2": -2.91, "asymmetry": 0.96, "Vzz_axis": "along its bonds to Co and Pt"}}}, "structure": {"cell": {"a": 8.157, "b": 3.668, "c": 9.324, "beta": 105.6}, "sites": [["Co", "4i", 0.1828, 0, 0.2718], ["Co", "4i", 0.2728, 0, 0.9107], ["Co", "4i", 0.3563, 0, 0.5462], ["Co", "4i", 0.4542, 0, 0.1807], ["Pt", "2a", 0, 0, 0], ["Pt", "4i", 0.0915, 0, 0.6413]], "relaxed_in": "r²SCAN", "starting_structure": "a calculated one from the Alexandria database"}, "ground_state": {"method": "r²SCAN", "program": "dft", "energy_above_hull_meV_per_atom": 54, "magnetic_order": "ferromagnetic"}, "notes_on_the_results": {"notes": ["At Pt1, a coarser mesh of k-points changes the gradient by 14%.", "By Löwdin's projections in the DFT code, Pt1's d orbitals hold 9.08 electrons, and dxy + dx²−y² − (dxz + dyz)/2 − dz² is 0.00, with z along the axis of Vzz; Pt2's d orbitals hold 9.06 electrons, and dxy + dx²−y² − (dxz + dyz)/2 − dz² is +0.02, with z along the axis of Vzz. These counts move charge from anions to cations, so they compare only between sites with like neighbours, and to about 0.03 electron. A positive imbalance makes Vzz more positive, but uneven p orbitals, which aren't counted, often outweigh it.", "The gradient at Pt1 and Pt2 is what is left of large parts that cancel.", "At Co1, Co2, Co3 and Co4, a coarser mesh of k-points may change the gradient by up to a quarter, or by 0.04 × 10²¹ V/m² where it is small.", "We haven't compared a gradient at Pt1 and Pt2 with measurement, so the known error doesn't cover it.", "Where the asymmetry is near 1, Vzz's sign and axis say little."]}, "run_times": {"this_property": ["r²SCAN single point with electric field gradients (11 atoms, 1,620 k-points, spin-polarised): 2.2 min on 16 vCPUs (Intel Xeon).", "r²SCAN single point with electric field gradients on a coarser k-mesh as a check (11 atoms, 720 k-points, spin-polarised): 2.0 min on 16 vCPUs (Intel Xeon).", "r²SCAN single point (11 atoms, 720 k-points, spin-polarised): 97 s on 16 vCPUs (AMD EPYC).", "Together these used 94 vCPU-minutes."]}}